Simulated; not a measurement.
{"formula": "BiFeOTe2", "space_group": "P1", "property": "lattice thermal conductivity", "of": {"temperature_K": 300}, "method": {"name": "harmonic phonons by finite displacements in r²SCAN", "program": "Our DFT code for the forces and phonopy 4.13 for the interpolation, with our own scripts for the force constants and sums", "known_error": "In our tests of r²SCAN, 11 of 136 crystals with a measured structure had an imaginary mode, and in 7 crystals whose lowest mode was at 20i to 73i cm⁻¹, VASP's lay within 9 cm⁻¹ of it."}, "notes": ["The electrons are smeared by 0.15 eV, which weakens any anomaly that comes from the Fermi surface.", "The k-points can move a metal's low modes far: in our tests a denser mesh raised one by half in one metal, and made a large imaginary one real in another.", "Wavevectors q are in the reciprocal axes of the conventional cell.", "The vibrations are calculated without spin–orbit coupling, which can shift them with such heavy atoms.", "The remaining notes are on the crystal's structure and ground state.", "r²SCAN can give a metal moments that are too large, or that the real one lacks, and can choose the wrong order."], "caution": "Some of these results are doubtful; see the notes after them.", "structure": {"cell": {"a": 4.001, "b": 6.114, "c": 9.897, "alpha": 90.23, "beta": 90.04, "gamma": 106.41}, "sites": [["Bi", "1a", 0, 0, 0], ["Bi", "1a", 0.3997, 0.0055, 0.3227], ["Fe", "1a", 0.2135, 0.5037, 0.1602], ["Fe", "1a", 0.7047, 0.5032, 0.663], ["O", "1a", 0.0559, 0.1792, 0.1994], ["O", "1a", 0.3499, 0.8292, 0.122], ["Te", "1a", 0.1016, 0.2195, 0.608], ["Te", "1a", 0.3033, 0.7884, 0.7162], ["Te", "1a", 0.6359, 0.3912, 0.9458], ["Te", "1a", 0.7625, 0.6172, 0.3767]], "relaxed_in": "r²SCAN", "starting_structure": "a calculated one, made by putting other elements into a structure from the Materials Project or the Crystallography Open Database and relaxing it with the learned potential PET-OMat"}, "values": {"conductivity_W_per_m_K": null}, "ground_state": {"method": "r²SCAN", "program": "our DFT code", "energy_above_hull_meV_per_atom": 271, "magnetic_order": "antiferromagnetic"}, "notes_on_the_results": {"notes": ["No conductivity was calculated, since the Boltzmann equation needs every phonon to be real.", "The imaginary modes weren't calculated again with more k-points, although too few can make one where the bands are steep.", "There are imaginary modes at 2 of the 8 wavevectors that were calculated. The lowest calculated mode is 52i cm⁻¹ at q = (1/2, 1/2, 1/2). It has 90% of its kinetic energy on Te. Te moves furthest. So in r²SCAN the crystal would distort at 0 K, but that functional can invent such a mode in a magnetic metal. In our test it gave a stable ferromagnet (hcp Co) a mode of about 250i cm⁻¹ in two codes, where PBEsol has a real one at 266 cm⁻¹.", "The remaining notes are on the crystal's structure and ground state.", "The crystal's relaxation began in space group C2/m with 10 atoms in the primitive cell, and didn't keep that symmetry."]}, "run_times": {"this_property": ["Our DFT code, r²SCAN single point, 280 runs (spin-polarised): from 67 s (20 atoms, 160 k-points) to 5.6 min (40 atoms, 80 k-points) on 16 vCPUs (AMD EPYC), summing to 16 h.", "phonopy, phonon spectrum and thermal properties from given force constants (10 atoms): 3 s on 4 vCPUs (Intel Xeon).", "phonopy, phonon density of states from given force constants (10 atoms): 2 s on 4 vCPUs (Intel Xeon).", "Together these used 252 vCPU-hours."]}}